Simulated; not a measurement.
{"formula": "NaBa2Ag2", "space_group": "P4/mbm", "property": "orbital make-up of the electronic states", "method": {"name": "r²SCAN, with Löwdin's projections of the states", "program": "our DFT code", "known_error": "In our tests on 61 crystals, our DFT code and VASP agreed within 0.05 eV on a centre and 1 point on a share nine times in ten, but another choice of orbitals often changes a share by 10 to 60% of itself, and typically moves a centre by 0.1 eV, or by 0.3 for an early metal's d and 0.7 for a metal's p."}, "notes": ["Our DFT code projects the states on free atoms' orbitals, made orthogonal by Löwdin's method, and our own script averages over energy, so counts and shares are approximate.", "A shell's centre is the mean energy of the middle 80% of its filled states, over all its element's atoms, and its marks are the means around their 10% and 90% points. Its count includes its share of the bonds, so a formally empty shell has one too.", "Energies are from the Fermi level, and states are counted down to −12 eV, or −17 for Ba 5p. A shell may have gaps between its marks, so its centre is a mean and needn't be a level. Weight in a distant band can pull a mark far out, and the centre too.", "Densities of states are of both spins, and are converged to about 5%, except beside narrow peaks and in dips. Those at the Fermi level are averaged over about 0.1 eV, so beside a steep edge they take in its tail.", "The empty d shell of Ba is projected on for the shares, and not for the counts.", "The d shell of Ba is wide enough to take in part of the neighbours' states, so its weight at the Fermi level can be too high.", "These states are calculated without spin–orbit coupling, which would split Ba 5p."], "caution": "Some of these results are doubtful; see the notes after them.", "values": {"filled_shells": {"Ba 5p": {"electrons_per_atom": 6.0, "centre_eV": -14.52, "lower_mark_eV": -14.6, "upper_mark_eV": -14.4}, "Ag 4d": {"electrons_per_atom": 9.9, "centre_eV": -4.95, "lower_mark_eV": -5.4, "upper_mark_eV": -4.6}}, "states_at_the_fermi_level_per_eV_per_atom": 0.62, "mean_states_per_eV_per_atom_in_ranges_from_the_fermi_level": {"−1.5 to 0 eV": 0.4, "−0.3 to 0 eV": 0.49, "0 to 0.3 eV": 0.66, "0 to 1.5 eV": 1.07}, "shares_at_the_fermi_level_percent": {"Ba 5d": 58, "Ag 4d": 1, "the rest": 41}, "states_at_the_fermi_level_per_eV_per_atom_of_its_element": {"Ba 5d": 0.91, "Ag 4d": 0.021}}, "structure": {"cell": {"a": 8.917, "c": 4.571}, "sites": [["Na", "2a", 0, 0, 0], ["Ba", "4h", 0.1739, 0.6739, 0.5], ["Ag", "4g", 0.3848, 0.8848, 0]], "relaxed_in": "r²SCAN", "starting_structure": "a calculated one from the Open Quantum Materials Database"}, "ground_state": {"method": "r²SCAN", "program": "our DFT code", "energy_above_hull_meV_per_atom": 1, "magnetic_order": "none"}, "notes_on_the_results": {"notes": ["Within 1.5 eV of the Fermi level the density of states, per eV and atom and averaged over about 0.1 eV, is highest (1.56) at +0.90 eV. Within 1.5 eV of the Fermi level it is lowest (0.044) at the lower end of that range.", "The rest of the states lies in shells that aren't named, such as most elements' outer s, or in no orbital, as between the atoms. At the Fermi level it is so large that the named shells are a poor description. Most metals' empty p shells aren't projected on, so their neighbours' counts and shares take in part of that weight."]}, "run_times": {"this_property": ["Our DFT code, r²SCAN single point with density of states, 2 runs (10 atoms, 128 k-points, 960-point k-mesh for the density of states): 40 to 44 s each on 16 vCPUs (Intel Xeon).", "Of these, the runs added for the analysis of the shells (methods run: r²SCAN) used 11 vCPU-minutes.", "Of these, the runs added for the analysis of the Fermi level (methods run: r²SCAN) used 12 vCPU-minutes.", "A calculation may also rest on runs that weren't added for it."]}}